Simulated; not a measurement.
{"material": "amorphous SiO₂/largely crystalline HfO₂ with an oxide layer of Y", "family": "dipole layers between amorphous silica and largely crystalline hafnia", "design": {"dopant": "Y", "codopant": null, "share": 50}, "added_cations_1e14_per_cm2": {"Y": 7.26}, "method": "Learned potentials made this structure. NEP89 quenched the two films, and PET-MAD relaxed them, and then, with every mass set to 25 u, melted the middle of the stack at 5000 K, held it at 3200 K for 4.5 ps, cooled it to 1400 K in 9 ps and then to 100 K, and relaxed it. r²SCAN at 500 eV (PAW, Γ point, dipole correction) then relaxed it for up to 12 steps, towards 0.12 eV/Å. Atoms tagged 0 stayed where the potentials put them, and those tagged 2 moved as one body. The undoped stacks' and crystalline oxides' values were calculated beforehand in the DFT code, with the same PAW files. A threshold shift is the vacuum step of a blank, which is the same stack with a layer of HfO₂, less this stack's.", "check_against_measurements": "This method missed its check: for six elements, differences between mean shifts were 0.32 V off, where 0.25 was allowed and predicting no change gives 0.44. That supports a large change's direction, and not its size. The other quantities are unchecked. Measured with Y alone, in other stacks: −0.14 V for 0.1 nm of its oxide, and −0.22 V for 0.7 nm (Zheng et al., IEEE Transactions on Electron Devices, 2022).", "limits": "There is no silicon channel, gate metal or fixed charge, and the layer was put at the interface by hand. The potentials have no explicit long-range electrostatics. PET-MAD's energies favour large dipoles more than r²SCAN's do, so it probably exaggerates differences between layers. The slab's free faces can set its gap. The melt's height is fixed by an assumed volume for each oxide, which the added thickness mostly repeats.", "note": "This is one small glass. Its step scatters from glass to glass by 0.6 to 1.2 V, depending on the layer, so only the mean of many is a prediction. A state's shares are as the DFT code divides it among the atoms, and another division would give other shares.", "zero_of_the_shifts": "The blank only adds HfO₂ to HfO₂, which should shift nothing, yet its vacuum step lies 0.26 ± 0.05 V from that of the stack with no layer, for an unknown cause. So the zero of these shifts is unsure by about that much, and those from the blank were mostly more negative than the measured ones.", "threshold_shift_of_all_cells_V": {"mean": -0.468, "standard_error": 0.07, "cells": 128, "mean_from_the_stack_with_no_layer": -0.203}, "r2SCAN": {"vacuum_step_hafnia_less_silica_eV": -2.237, "slab_gap_eV": 3.55, "highest_filled_state_shares": {"Si": 0.03, "O": 0.95, "Hf": 0.0, "Y": 0.03}, "lowest_empty_state_shares": {"Si": 0.0, "O": 0.46, "Hf": 0.53, "Y": 0.02}, "threshold_shift_V": 0.632, "largest_force_left_eV_per_angstrom": 0.078, "dopants": {"Y": {"effective_coordination_number": 5.14, "oxygen_bond_angstrom": 2.248, "share_of_its_oxygens_on_Si": 0.5, "share_of_its_oxygens_on_Hf": 0.62}}, "Si_O_Si_bridges": 39, "oxygens_on_one_Si": 18, "O_O_bonds": 0}, "structure_from_the_learned_potentials": {"cell_angstrom": [10.5, 10.5, 30.0], "elements": "Si Si O O Si O O Si O Si Si Si O O O O Si Si O O O O Si O O O O O Si O Si O O O O O Si O Si O Si O O O O O O O O O Si O Si Si Si Si O Si O O O O O Si Si O O O O O O Si O Hf O Hf O O O O O O O O O Hf O Hf Hf O O O O O O Hf Hf O Hf Hf O O O O O O Hf Hf O Hf Hf Hf O O Hf O Hf O O Hf O Hf O O Hf Hf O Hf O O O O O O Hf O O O O Hf O Hf O O Y Y O O Y O O O O Y O Y O Y O Y Y O O O", "tags": "01100001000110100010110101011010010101101011100000010111000111101101010122212111112121121221121211112112222111212221222222221211222111221122111111111111111111111111", "positions_angstrom": [[4.136, 7.156, 6.633], [10.302, 8.946, 13.51], [7.433, 2.76, 11.525], [8.192, 3.64, 8.951], [0.783, 10.255, 6.285], [3.46, 0.611, 9.317], [5.888, 6.121, 8.851], [7.364, 8.695, 12.82], [10.328, 5.417, 8.23], [1.398, 2.364, 6.778], [1.23, 7.497, 6.204], [1.07, 3.621, 15.489], [8.704, 9.402, 13.397], [1.045, 3.868, 6.354], [3.583, 5.046, 11.317], [9.166, 0.664, 9.15], [3.33, 0.616, 7.709], [4.938, 7.411, 9.248], [6.457, 7.831, 13.904], [4.761, 0.127, 7.17], [8.332, 7.557, 18.54], [10.033, 3.209, 15.416], [5.347, 4.935, 7.829], [3.623, 0.416, 11.869], [4.253, 4.158, 8.739], [10.464, 7.618, 14.383], [7.31, 9.97, 7.386], [1.364, 6.679, 10.227], [8.906, 6.495, 11.176], [4.71, 5.647, 6.514], [8.41, 3.578, 10.529], [0.608, 2.029, 8.159], [0.932, 1.259, 5.649], [1.092, 0.785, 10.51], [3.703, 7.352, 8.192], [2.222, 3.285, 10.354], [5.804, 9.42, 7.454], [6.281, 9.792, 12.229], [5.956, 3.01, 12.194], [8.168, 1.87, 7.004], [10.486, 1.594, 9.619], [9.794, 10.191, 6.881], [10.186, 9.289, 18.999], [7.795, 7.534, 11.77], [2.352, 7.068, 12.587], [0.265, 6.257, 5.761], [1.03, 7.616, 7.833], [5.348, 8.243, 6.386], [2.071, 10.156, 7.303], [5.714, 8.797, 8.958], [7.937, 3.423, 7.378], [9.916, 2.848, 10.596], [8.584, 0.428, 7.628], [2.604, 0.138, 10.598], [3.734, 3.81, 10.251], [1.593, 7.881, 11.388], [6.418, 3.913, 7.201], [10.377, 4.962, 6.667], [2.784, 7.264, 5.776], [4.639, 7.52, 10.786], [2.387, 9.039, 10.603], [0.84, 10.055, 14.095], [0.255, 8.606, 11.95], [0.256, 6.779, 8.998], [5.014, 0.202, 12.74], [8.085, 5.117, 10.909], [2.973, 2.084, 7.08], [9.41, 7.221, 9.771], [0.846, 8.879, 5.434], [10.126, 5.906, 12.032], [8.918, 4.305, 6.423], [2.164, 8.756, 17.364], [3.516, 0.34, 24.502], [10.136, 7.338, 23.039], [6.002, 2.089, 22.739], [3.755, 5.512, 20.242], [6.0, 5.588, 22.746], [2.316, 0.199, 20.335], [9.916, 2.094, 18.767], [2.184, 2.396, 15.474], [4.827, 3.675, 16.402], [2.545, 8.375, 18.899], [0.751, 9.087, 22.746], [3.869, 4.507, 18.504], [0.748, 5.589, 22.752], [0.682, 3.971, 19.288], [9.688, 5.054, 18.548], [2.223, 2.089, 24.131], [5.808, 0.538, 17.776], [8.765, 3.837, 24.507], [8.725, 2.094, 22.543], [4.203, 6.623, 14.623], [5.186, 9.293, 18.899], [3.478, 2.096, 22.547], [7.036, 2.09, 17.508], [10.136, 3.838, 23.036], [3.599, 1.924, 20.476], [1.516, 4.686, 14.335], [3.278, 2.833, 17.263], [8.542, 1.973, 20.394], [6.001, 9.088, 22.743], [9.977, 0.444, 20.912], [10.03, 3.686, 20.902], [3.477, 9.086, 22.55], [3.514, 3.838, 24.505], [8.723, 5.587, 22.55], [2.222, 5.587, 24.135], [3.758, 9.183, 20.359], [5.691, 6.992, 16.759], [8.611, 9.052, 20.388], [2.222, 9.087, 24.134], [0.697, 0.453, 19.167], [8.765, 0.341, 24.497], [8.763, 7.338, 24.509], [7.471, 9.087, 24.131], [9.811, 7.318, 20.866], [10.139, 0.339, 23.03], [6.323, 3.837, 24.556], [3.473, 5.587, 22.549], [7.473, 2.089, 24.127], [3.513, 7.337, 24.504], [4.889, 0.339, 23.032], [6.326, 0.34, 24.556], [1.073, 3.837, 24.562], [5.194, 8.425, 15.4], [7.471, 5.587, 24.134], [7.585, 0.314, 19.792], [5.93, 3.898, 18.335], [1.076, 0.339, 24.557], [1.073, 7.34, 24.566], [6.323, 7.339, 24.559], [3.231, 8.764, 16.124], [4.774, 0.379, 20.955], [4.462, 3.778, 20.96], [4.885, 3.838, 23.031], [8.725, 9.084, 22.548], [4.354, 7.335, 20.855], [5.95, 5.757, 19.348], [0.751, 2.09, 22.743], [4.886, 7.336, 23.033], [1.753, 5.543, 19.854], [6.362, 7.615, 18.557], [7.074, 7.798, 20.605], [4.091, 0.975, 16.775], [8.809, 3.344, 17.132], [2.548, 0.27, 15.121], [5.581, 1.688, 13.089], [6.343, 9.609, 16.531], [0.101, 7.13, 18.756], [1.2, 7.535, 16.921], [4.947, 2.952, 10.927], [4.449, 9.987, 14.108], [2.075, 2.397, 19.118], [1.413, 4.768, 11.819], [7.188, 4.717, 16.967], [5.809, 5.176, 15.316], [1.421, 4.056, 17.087], [1.846, 6.829, 14.816], [5.859, 4.361, 13.139], [4.751, 6.39, 12.458], [8.102, 5.723, 20.402], [1.576, 10.297, 17.348], [7.423, 3.552, 19.806], [4.783, 2.135, 18.857]]}, "structure_after_r2SCAN": {"cell_angstrom": [10.5, 10.5, 30.0], "elements": "Si Si O O Si O O Si O Si Si Si O O O O Si Si O O O O Si O O O O O Si O Si O O O O O Si O Si O Si O O O O O O O O O Si O Si Si Si Si O Si O O O O O Si Si O O O O O O Si O Hf O Hf O O O O O O O O O Hf O Hf Hf O O O O O O Hf Hf O Hf Hf O O O O O O Hf Hf O Hf Hf Hf O O Hf O Hf O O Hf O Hf O O Hf Hf O Hf O O O O O O Hf O O O O Hf O Hf O O Y Y O O Y O O O O Y O Y O Y O Y Y O O O", "tags": "01100001000110100010110101011010010101101011100000010111000111101101010122212111112121121221121211112112222111212221222222221211222111221122111111111111111111111111", "positions_angstrom": [[4.136, 7.156, 6.633], [10.251, 8.889, 13.432], [7.416, 2.65, 11.47], [8.192, 3.64, 8.951], [0.783, 10.255, 6.285], [3.46, 0.611, 9.317], [5.888, 6.121, 8.851], [7.313, 8.603, 12.764], [10.328, 5.417, 8.23], [1.398, 2.364, 6.778], [1.23, 7.497, 6.204], [0.968, 3.368, 15.35], [8.645, 9.313, 13.346], [1.045, 3.868, 6.354], [3.516, 4.919, 11.31], [9.166, 0.664, 9.15], [3.33, 0.616, 7.709], [4.938, 7.411, 9.248], [6.407, 7.739, 13.846], [4.761, 0.127, 7.17], [8.205, 7.306, 18.403], [9.947, 2.912, 15.232], [5.347, 4.935, 7.829], [3.567, 0.326, 11.882], [4.253, 4.158, 8.739], [10.444, 7.574, 14.316], [7.31, 9.97, 7.386], [1.36, 6.622, 10.209], [8.89, 6.427, 11.149], [4.71, 5.647, 6.514], [8.397, 3.525, 10.522], [0.608, 2.029, 8.159], [0.932, 1.259, 5.649], [1.075, 0.742, 10.5], [3.703, 7.352, 8.192], [2.2, 3.186, 10.252], [5.804, 9.42, 7.454], [6.234, 9.687, 12.156], [5.928, 2.868, 12.119], [8.168, 1.87, 7.004], [10.492, 1.576, 9.606], [9.794, 10.191, 6.881], [10.05, 9.006, 18.866], [7.759, 7.446, 11.728], [2.343, 7.039, 12.554], [0.265, 6.257, 5.761], [1.03, 7.616, 7.833], [5.348, 8.243, 6.386], [2.071, 10.156, 7.303], [5.714, 8.797, 8.958], [7.937, 3.423, 7.378], [9.93, 2.841, 10.595], [8.584, 0.428, 7.628], [2.583, 0.088, 10.568], [3.708, 3.719, 10.205], [1.582, 7.832, 11.353], [6.418, 3.913, 7.201], [10.377, 4.962, 6.667], [2.784, 7.264, 5.776], [4.599, 7.492, 10.779], [2.358, 8.992, 10.548], [0.739, 10.044, 13.981], [0.22, 8.538, 11.882], [0.256, 6.779, 8.998], [4.978, 0.077, 12.707], [8.05, 5.047, 10.936], [2.973, 2.084, 7.08], [9.393, 7.185, 9.763], [0.846, 8.879, 5.434], [10.115, 5.84, 11.998], [8.918, 4.305, 6.423], [2.018, 8.494, 17.225], [3.284, 0.056, 24.366], [9.903, 7.054, 22.902], [5.77, 1.805, 22.602], [3.573, 5.244, 20.089], [5.767, 5.304, 22.609], [2.12, -0.073, 20.198], [9.753, 1.815, 18.618], [2.122, 2.177, 15.336], [4.711, 3.404, 16.288], [2.378, 8.09, 18.761], [0.518, 8.802, 22.61], [3.724, 4.246, 18.365], [0.516, 5.305, 22.616], [0.503, 3.689, 19.143], [9.521, 4.774, 18.412], [1.99, 1.805, 23.994], [5.72, 0.271, 17.768], [8.532, 3.553, 24.371], [8.493, 1.81, 22.407], [4.144, 6.428, 14.512], [4.984, 9.02, 18.836], [3.246, 1.811, 22.41], [6.91, 1.816, 17.376], [9.903, 3.554, 22.899], [3.422, 1.649, 20.341], [1.407, 4.473, 14.229], [3.162, 2.562, 17.153], [8.372, 1.712, 20.24], [5.768, 8.803, 22.607], [9.759, 0.156, 20.766], [9.849, 3.374, 20.759], [3.244, 8.802, 22.414], [3.281, 3.554, 24.369], [8.49, 5.303, 22.414], [1.989, 5.303, 23.999], [3.555, 8.894, 20.238], [5.546, 6.68, 16.631], [8.46, 8.777, 20.234], [1.989, 8.803, 23.997], [0.536, 0.177, 19.007], [8.532, 0.057, 24.361], [8.53, 7.054, 24.372], [7.238, 8.802, 23.995], [9.624, 7.049, 20.732], [9.906, 0.054, 22.894], [6.091, 3.553, 24.42], [3.241, 5.303, 22.412], [7.24, 1.805, 23.991], [3.28, 7.053, 24.367], [4.656, 0.055, 22.896], [6.093, 0.056, 24.42], [0.841, 3.552, 24.426], [5.095, 8.179, 15.325], [7.238, 5.303, 23.997], [7.389, 0.054, 19.571], [5.802, 3.655, 18.198], [0.843, 0.055, 24.42], [0.84, 7.056, 24.43], [6.09, 7.055, 24.423], [3.101, 8.512, 15.994], [4.568, 0.101, 20.832], [4.243, 3.512, 20.83], [4.652, 3.554, 22.895], [8.492, 8.8, 22.412], [4.161, 7.052, 20.747], [5.81, 5.524, 19.168], [0.518, 1.806, 22.607], [4.653, 7.052, 22.896], [1.574, 5.253, 19.721], [6.232, 7.428, 18.365], [6.895, 7.565, 20.429], [3.99, 0.7, 16.715], [8.689, 3.033, 16.93], [2.495, 0.06, 15.003], [5.566, 1.562, 13.041], [6.248, 9.203, 16.646], [-0.05, 6.844, 18.608], [1.071, 7.257, 16.79], [4.909, 2.829, 10.864], [4.452, 9.831, 14.075], [1.92, 2.127, 18.978], [1.327, 4.602, 11.71], [7.088, 4.427, 16.822], [5.698, 4.913, 15.212], [1.257, 3.776, 16.964], [1.761, 6.622, 14.697], [5.812, 4.221, 13.044], [4.73, 6.264, 12.379], [7.908, 5.482, 20.235], [1.428, 10.032, 17.215], [7.247, 3.286, 19.696], [4.66, 1.89, 18.768]]}, "run_times": ["melt and quench of 2 cells with the learned potential PET-MAD, 64 runs (164 atoms): 2,638 to 8,267 s each on 4 vCPUs (AMD EPYC, Intel Xeon).", "r²SCAN relaxation, 128 runs (164 atoms): 107 to 719 s each on 16 vCPUs (AMD EPYC, Intel Xeon).", "HSE06 single point, 4 runs (164 atoms): 399 to 619 s each on 16 vCPUs (AMD EPYC, Intel Xeon)."]}